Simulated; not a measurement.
{"formula": "Rb2Sr2NpS6", "space_group": "C2/m", "property": "effective masses", "method": {"name": "r²SCAN+rVV10 without spin–orbit coupling or phonons, as the bare bands' conductivity masses, averaged over each edge's carriers at 300 K", "program": "The DFT code and BoltzTraP2 26.3.1", "known_error": "We have no test on magnets or on bands as narrow as its electrons', whose masses depend strongly on the functional, and whose real carriers often hop as small polarons."}, "notes": ["A carrier's mass is the harmonic mean over directions.", "The distance to the next band is the least at one k-point, among the states within 0.1 eV of the edge.", "The masses are averaged over magnetic domains.", "The moments are held in their order, which a real crystal may have lost at 300 K. Another order, even of nearly the same energy, can halve or double a heavy mass.", "In reality an actinide's 5f bands are much changed by spin–orbit coupling and by correlation, which are left out, so the figures for any edge that is made of them are only a rough guide.", "The remaining notes are on the crystal's structure and ground state.", "A partly filled 5f shell has several states in r²SCAN, and a calculation can end in one that is up to 0.1 eV per atom above the lowest, with another gap and another ranking of the magnetic orders.", "The ground state's moments on neptunium are the spins alone, without the orbital moments that spin–orbit coupling brings. The real moments on neptunium, and their order, may be quite different, or they may vanish.", "r²SCAN puts the filled 5f levels of neptunium too high and the empty ones too low, so the real gap may be much wider than r²SCAN's.", "r²SCAN+rVV10 can choose the wrong magnetic order, or give one to a crystal that really has none."], "structure": {"cell": {"a": 7.317, "b": 12.346, "c": 8.027, "beta": 108.35}, "sites": [["Rb", "4g", 0, 0.1771, 0], ["Sr", "4h", 0, 0.3357, 0.5], ["Np", "2c", 0, 0, 0.5], ["S", "4i", 0.2185, 0, 0.3061], ["S", "8j", 0.2126, 0.1469, 0.6933]], "relaxed_in": "r²SCAN+rVV10", "starting_structure": "a calculated one from the Alexandria database"}, "values": {"electron_mass_mₑ": 3.7, "electron_masses_by_direction_mₑ": {"along b": 1.9, "normal to the bc plane": 4.8, "along c": 12}, "electron_density_of_states_mass_mₑ": 4.3, "effective_density_of_conduction_states_at_300_K_per_cm3": 2.2e+20, "distance_to_the_next_conduction_band_of_its_spin_eV": 0.04, "hole_mass_mₑ": 2.6, "hole_masses_by_direction_mₑ": {"along b": 1.7, "normal to the bc plane": 2.4, "along c": 5.8}, "hole_density_of_states_mass_mₑ": 2.7, "effective_density_of_valence_states_at_300_K_per_cm3": 1.1e+20, "distance_to_the_next_valence_band_of_its_spin_eV": 0.07}, "ground_state": {"method": "r²SCAN+rVV10", "program": "dft", "energy_above_hull_meV_per_atom": 99, "magnetic_order": "antiferromagnetic"}, "notes_on_the_results": {"notes": ["The magnetic cell is twice as large as the crystal's primitive cell. That folds the bands, so the next band can be the same one, brought from another wavevector.", "The remaining notes are on the crystal's structure and ground state.", "The spins lie 7.2 Å or more apart and hardly couple, so they would be paramagnetic at all but the lowest temperatures."]}, "run_times": {"this_property": ["r²SCAN+rVV10 single point with band energies, 5 runs (22 atoms, 64 k-points, spin-polarised): from 2.8 min (bands at 46 k-points) to 18 min (bands at 285 k-points) on 16 vCPUs (Intel Xeon), summing to 39 min.", "BoltzTraP2, band interpolation and Boltzmann transport (22 atoms, 22 bands, 577 irreducible k-points): 12 s on 4 vCPUs (AMD EPYC).", "Together these used 11 vCPU-hours."]}}